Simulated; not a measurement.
{"formula": "Sr5Ca24", "space_group": "I-43m", "property": "magnetic ground state among collinear orders", "method": {"name": "r²SCAN", "program": "dft", "known_error": "On metals with no moment on V to Ni or in an f shell in our tests, it told rightly whether a magnet has a net moment or is an antiferromagnet in 4 of 7, gave moments to 7 of 18 that have no magnetic order, and made weak magnets' moments several times too large. Its competing phases and elements may have used any of our builds. Put on one zero, their energies agreed within 0.13 meV per atom in nine of ten, but about one magnetic run in fifty ended in another state."}, "structure": {"cell": {"a": 13.859}, "sites": [["Sr", "2a", 0, 0, 0], ["Sr", "8c", 0.1834, 0.1834, 0.1834], ["Ca", "24g", 0.0938, 0.0938, 0.715], ["Ca", "24g", 0.1373, 0.1373, 0.4584]], "relaxed_in": "r²SCAN", "starting_structure": "a calculated one from the Alexandria database"}, "values": {"magnetic_order": "none", "kind_of_order_is_decided_in_this_method": true, "net_moment_μB_per_formula_unit": 0.0}, "ground_state": {"method": "r²SCAN", "program": "dft", "energy_above_hull_meV_per_atom": 37}, "notes_on_the_results": {"notes": ["No moments survive from a start with parallel spins."]}}